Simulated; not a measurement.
{"formula": "C20H32O6", "space_group": "C2", "property": "electric field gradients and quadrupole couplings", "method": {"name": "r²SCAN+rVV10", "program": "dft", "known_error": "In our tests on 74 crystals, 83 quadrupole couplings of various elements lay typically 10% from the measured ones, and within 25% four times in five, though small ones can be far off."}, "notes": ["The gradients are for atoms at rest. Vzz is the tensor's principal value of largest size. A coupling is the size of eQVzz/h, for the isotope's tabulated quadrupole moment Q (Stone, IAEA, INDC(NDS)-0833, 2021). A site's number counts its element's sites in the structure's order.", "Our tests had no ²H. Where water or a CH₃, NH₃ or NH₄ group turns, a measured coupling is an average, and can be far smaller.", "The remaining notes are on the crystal's structure and ground state.", "In a crystal of molecules, the gap in r²SCAN+rVV10 was typically 35 to 45% narrower than by G₀W₀ in our tests."], "caution": "Some of these results are doubtful; see the notes after them.", "values": {"sites": {"C1": {"Vzz_1e21_V_per_m2": -0.77, "asymmetry": 0.54}, "C2": {"Vzz_1e21_V_per_m2": 0.64, "asymmetry": 0.4}, "C3": {"Vzz_1e21_V_per_m2": 3.37, "asymmetry": 0.15}, "C4": {"Vzz_1e21_V_per_m2": 4.67, "asymmetry": 0.07}, "C5": {"Vzz_1e21_V_per_m2": 2.45, "asymmetry": 0.73}, "C6": {"Vzz_1e21_V_per_m2": -1.91, "asymmetry": 0.92}, "C7": {"Vzz_1e21_V_per_m2": -3.7, "asymmetry": 0.93}, "C8": {"Vzz_1e21_V_per_m2": 0.43, "asymmetry": 0.39}, "C9": {"Vzz_1e21_V_per_m2": -1.05, "asymmetry": 0.88}, "C10": {"Vzz_1e21_V_per_m2": 3.92, "asymmetry": 0.14}, "H1": {"Vzz_1e21_V_per_m2": 2.84, "asymmetry": 0.02, "isotope": "2H", "quadrupole_coupling_size_MHz": 0.196, "highest_NQR_line_MHz": 0.148}, "H2": {"Vzz_1e21_V_per_m2": 2.68, "asymmetry": 0.01, "isotope": "2H", "quadrupole_coupling_size_MHz": 0.186, "highest_NQR_line_MHz": 0.14}, "H3": {"Vzz_1e21_V_per_m2": 2.53, "asymmetry": 0.06, "isotope": "2H", "quadrupole_coupling_size_MHz": 0.175, "highest_NQR_line_MHz": 0.134}, "H4": {"Vzz_1e21_V_per_m2": 2.65, "asymmetry": 0.08, "isotope": "2H", "quadrupole_coupling_size_MHz": 0.183, "highest_NQR_line_MHz": 0.141}, "H5": {"Vzz_1e21_V_per_m2": 2.84, "asymmetry": 0.09, "isotope": "2H", "quadrupole_coupling_size_MHz": 0.196, "highest_NQR_line_MHz": 0.152}, "H6": {"Vzz_1e21_V_per_m2": 2.77, "asymmetry": 0.03, "isotope": "2H", "quadrupole_coupling_size_MHz": 0.192, "highest_NQR_line_MHz": 0.145}, "H7": {"Vzz_1e21_V_per_m2": 2.83, "asymmetry": 0.02, "isotope": "2H", "quadrupole_coupling_size_MHz": 0.196, "highest_NQR_line_MHz": 0.148}, "H8": {"Vzz_1e21_V_per_m2": 2.69, "asymmetry": 0.08, "isotope": "2H", "quadrupole_coupling_size_MHz": 0.186, "highest_NQR_line_MHz": 0.143}, "H9": {"Vzz_1e21_V_per_m2": 2.77, "asymmetry": 0.02, "isotope": "2H", "quadrupole_coupling_size_MHz": 0.191, "highest_NQR_line_MHz": 0.144}, "H10": {"Vzz_1e21_V_per_m2": 2.64, "asymmetry": 0.09, "isotope": "2H", "quadrupole_coupling_size_MHz": 0.182, "highest_NQR_line_MHz": 0.141}, "H11": {"Vzz_1e21_V_per_m2": 2.84, "asymmetry": 0.04, "isotope": "2H", "quadrupole_coupling_size_MHz": 0.196, "highest_NQR_line_MHz": 0.149}, "H12": {"Vzz_1e21_V_per_m2": 2.77, "asymmetry": 0.02, "isotope": "2H", "quadrupole_coupling_size_MHz": 0.192, "highest_NQR_line_MHz": 0.145}, "H13": {"Vzz_1e21_V_per_m2": 2.76, "asymmetry": 0.03, "isotope": "2H", "quadrupole_coupling_size_MHz": 0.191, "highest_NQR_line_MHz": 0.144}, "H14": {"Vzz_1e21_V_per_m2": 2.61, "asymmetry": 0.07, "isotope": "2H", "quadrupole_coupling_size_MHz": 0.18, "highest_NQR_line_MHz": 0.139}, "H15": {"Vzz_1e21_V_per_m2": 2.77, "asymmetry": 0.02, "isotope": "2H", "quadrupole_coupling_size_MHz": 0.191, "highest_NQR_line_MHz": 0.144}, "H16": {"Vzz_1e21_V_per_m2": 2.72, "asymmetry": 0.09, "isotope": "2H", "quadrupole_coupling_size_MHz": 0.188, "highest_NQR_line_MHz": 0.145}, "O1": {"Vzz_1e21_V_per_m2": 15.4, "asymmetry": 0.35, "Vzz_axis": "at 34° to its shortest bond (to C)", "isotope": "17O", "quadrupole_coupling_size_MHz": 9.52, "highest_NQR_line_MHz": 2.79}, "O2": {"Vzz_1e21_V_per_m2": -19.0, "asymmetry": 0.94, "Vzz_axis": "at 90° to its shortest bond (to C)", "isotope": "17O", "quadrupole_coupling_size_MHz": 11.7, "highest_NQR_line_MHz": 3.13}, "O3": {"Vzz_1e21_V_per_m2": -14.6, "asymmetry": 0.03, "Vzz_axis": "at 89° to its shortest bond (to C)", "isotope": "17O", "quadrupole_coupling_size_MHz": 9.06, "highest_NQR_line_MHz": 2.72}}}, "structure": {"cell": {"a": 17.351, "b": 5.446, "c": 12.725, "beta": 126.31}, "sites": [["C", "4c", 0.0073, -0.0248, 0.2342], ["C", "4c", 0.0395, 0.8296, 0.1637], ["C", "4c", 0.0578, 0.1888, 0.8514], ["C", "4c", 0.0877, 0.3461, 0.7828], ["C", "4c", 0.0908, 0.0677, 0.3655], ["C", "4c", 0.1008, 1, 0.474], ["C", "4c", 0.1433, 0.2792, 0.6547], ["C", "4c", 0.1593, 0.2407, 0.3679], ["C", "4c", 0.1797, 0.0864, 0.6088], ["C", "4c", 0.1926, 0.2622, 0.0693], ["H", "4c", 0.0224, 0.7528, 0.9266], ["H", "4c", 0.0357, 0.8561, 0.75], ["H", "4c", 0.0186, 0.3104, 0.8742], ["H", "4c", 0.0256, 0.4353, 0.6971], ["H", "4c", 0.0496, 0.8739, 0.4673], ["H", "4c", 0.0776, 0.9449, 0.138], ["H", "4c", 0.0869, 0.68, 0.2251], ["H", "4c", 0.1387, 0.4881, 0.8469], ["H", "4c", 0.1573, 0.4219, 0.4034], ["H", "4c", 0.1467, 0.3857, 0.0785], ["H", "4c", 0.1425, 0.2645, 0.2713], ["H", "4c", 0.2075, 0.9316, 0.6759], ["H", "4c", 0.2333, 0.1765, 0.4317], ["H", "4c", 0.2371, 0.3734, 0.0528], ["H", "4c", 0.2374, 0.1708, 0.6103], ["H", "4c", 0.2393, 0.1613, 0.1603], ["O", "4c", 0.1314, 0.1862, 0.7418], ["O", "4c", 0.137, 0.086, 0.9696], ["O", "4c", 0.126, 0.4904, 0.6178]], "relaxed_in": "r²SCAN+rVV10", "starting_structure": "a measured one from the Crystallography Open Database"}, "ground_state": {"method": "r²SCAN+rVV10", "program": "dft", "energy_above_hull_meV_per_atom": 169, "magnetic_order": "none"}, "notes_on_the_results": {"notes": ["By Löwdin's projections, O1's p orbital along the axis of Vzz holds 1.27 electrons, and the two across it 1.71 each on average; O2's p orbital along the axis of Vzz holds 1.89 electrons, and the two across it 1.43 each on average; O3's p orbital along the axis of Vzz holds 1.81 electrons, and the two across it 1.48 each on average. These counts move charge from anions to cations, so they compare only between sites with like neighbours, and to about 0.03 electron. In our tests such counts followed large changes of a gradient, but not always those of about 10%.", "Where the asymmetry is near 1, Vzz's sign and axis say little.", "The remaining notes are on the crystal's structure and ground state.", "Its volume ends 8% smaller than in the measured structure from which it began. The calculation leaves out thermal and zero-point expansion."]}, "run_times": {"this_property": ["r²SCAN+rVV10 single point with electric field gradients (58 atoms, 108 k-points): 27 s on 16 vCPUs (AMD EPYC).", "r²SCAN+rVV10 single point (58 atoms, 108 k-points): 37 s on 16 vCPUs (AMD EPYC).", "Together these used 17 vCPU-minutes."]}}